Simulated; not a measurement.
{"formula": "CsRbCa2Sb2", "space_group": "P4mm", "property": "relaxed structure and formation energy", "method": {"name": "r²SCAN+rVV10", "program": "dft"}, "notes": ["A learned potential took the relaxation's first steps, and DFT finished it. No distortion of lower symmetry was looked for, except any that an order of spins or orbitals brings, so the crystal may be unstable against one.", "The values with spin–orbit coupling rest on a further run, with no atom moved. All the others leave it out.", "The hull is built from a list of measured and predicted phases of these elements, in the same method. Most of those were relaxed by a learned potential and then loosely by DFT, which in a few left the potential's cell as it was.", "A label such as Sb1 counts that element's sites, in the structure's order.", "The formation energy is relative to bcc Cs, bcc Rb, fcc Ca and rhombohedral Sb.", "Our list of phases has no other structure of this formula, so none was compared.", "The gap in r²SCAN+rVV10 is typically 20 to 30% too narrow, by our tests."], "structure": {"cell": {"a": 5.386, "c": 8.591}, "sites": [["Cs", "1a", 0, 0, 0], ["Rb", "1b", 0.5, 0.5, 0.2697], ["Ca", "2c", 0.5, 0, 0.6333], ["Sb", "1a", 0, 0, 0.4424], ["Sb", "1b", 0.5, 0.5, 0.8256]], "relaxed_in": "r²SCAN+rVV10", "before_relaxation": {"source": "a calculated one from the Open Quantum Materials Database", "space_group": "P4mm", "cell": {"a": 5.453, "c": 8.678}, "sites": [["Cs", "1a", 0, 0, 0], ["Rb", "1b", 0.5, 0.5, 0.2737], ["Ca", "2c", 0.5, 0, 0.6349], ["Sb", "1a", 0, 0, 0.446], ["Sb", "1b", 0.5, 0.5, 0.8251]]}}, "values": {"formation_energy_eV_per_atom": -1.007, "energy_above_hull_meV_per_atom": 4, "cohesive_energy_eV_per_atom": 2.95, "band_gap_eV": 2.0, "gap_is_direct": false, "least_direct_gap_eV": 2.02, "density_g_per_cm3": 3.61, "volume_Å3_per_atom": 41.53, "magnetic_order": "none", "formation_energy_with_spin_orbit_eV_per_atom": -1.008, "band_gap_with_spin_orbit_eV": 1.92, "least_direct_gap_with_spin_orbit_eV": 1.96, "dimensions_of_bonding": 3, "is_polar": true, "nearest_neighbours_Å": {"Ca–Sb": 3.15, "Cs–Sb": 3.8, "Rb–Sb": 3.82}, "neighbours": {"Cs": "5 Sb (1 at 3.80 and 4 at 4.09 Å), 4 Ca at 4.14 Å and 4 Rb at 4.46 Å [1 more Sb at 4.79 Å]", "Rb": "5 Sb (1 at 3.82 and 4 at 4.09 Å), 4 Ca at 4.12 Å and 4 Cs at 4.46 Å [1 more Sb at 4.78 Å]", "Ca": "4 Sb (2 at 3.15 and 2 at 3.16 Å), 4 Ca at 3.81 Å, 2 Rb at 4.12 Å and 2 Cs at 4.14 Å", "Sb1": "4 Ca at 3.15 Å, 1 Cs at 3.80 Å and 4 Rb at 4.09 Å", "Sb2": "4 Ca at 3.16 Å, 1 Rb at 3.82 Å and 4 Cs at 4.09 Å"}, "lowest_mixture_of_other_formulas": [{"formula": "CsCaSb", "space_group": "P4/nmm", "share_of_atoms": 0.5, "formation_energy_eV_per_atom": -1.031, "structure_is_by_analogy": true}, {"formula": "RbCaSb", "space_group": "P4/nmm", "share_of_atoms": 0.5, "formation_energy_eV_per_atom": -0.991, "structure_is_from": "the Materials Project"}], "energy_above_that_mixture_meV_per_atom": 4}, "notes_on_the_results": {"notes": ["No moments survive from a start with parallel spins.", "The band gap is indirect, from a point near k = (0.23, 0.23, 0.05) to M. The least direct gap lies at M. Here k is in the reciprocal axes of the conventional cell."], "on_the_method": {"known_error": "On compounds with a large volume per atom in our tests, it missed measured formation enthalpies by 0.06 eV per atom and volumes by 1.7% on average. Its competing phases and elements may have used any of our builds. Put on one zero, their energies agreed within 0.13 meV per atom in nine of ten, but about one magnetic run in fifty ended in another state."}}, "run_times": {"relaxation_and_ground_state": ["The learned potential PET-MAD, first guess at the structure, which DFT may not use (6 atoms): 11 s on 4 vCPUs (AMD EPYC).", "r²SCAN+rVV10 single point, 2 runs (6 atoms, 36 k-points): 9 s and 19 s (spin-polarised) on 4 vCPUs (Intel Xeon).", "r²SCAN+rVV10 relaxation, 2 runs (6 atoms): 21 s (36 k-points, 5 steps) and 23 s (150 k-points, 2 steps) on 4 vCPUs (Intel Xeon).", "r²SCAN+rVV10 single point with band energies, 3 runs (6 atoms, 36 k-points): from 13 s (bands at 11 k-points) to 25 s (bands at 46 k-points) on 4 vCPUs (Intel Xeon), summing to 54 s.", "r²SCAN+rVV10+SOC single point with band energies (6 atoms, 36 k-points, bands at 11 k-points): 12 s on 16 vCPUs (Intel Xeon).", "Together these used 12 vCPU-minutes."]}}